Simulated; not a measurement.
{"formula": "K", "space_group": "Im-3m", "property": "the elastic constants, and the bulk, shear and Young's moduli", "method": {"name": "small strains, starting from the crystal as relaxed in PBEsol", "program": "our DFT code", "run_in": "PBEsol", "as_run": ["Our DFT code strained the relaxed crystal, in PBEsol."], "in_general": "The cell is strained slightly along each independent direction, its atoms are relaxed, and the elastic constants are read from the stresses, in the ground state's own method and magnetic order. The moduli are Hill's means for a dense polycrystal at 0 K. They say how a perfect crystal gives at first, and nothing of when it yields or breaks. Our DFT code, VASP or ABINIT gives the forces and stresses, and our own scripts fit the constants to them. Outside our DFT code they also relax the atoms, and they correct VASP's stress for its cutoff."}, "notes": ["Our DFT code strained the relaxed crystal, in PBEsol."], "caution": "Some of these results are doubtful; see the notes after them.", "structure": {"cell": {"a": 5.213}, "sites": [["K", "2a", 0, 0, 0]], "relaxed_in": "PBEsol", "starting_structure": "a measured one from the Crystallography Open Database"}, "values": {"bulk_modulus_in_GPa": 4, "shear_modulus_in_GPa": 1, "Young's_modulus_in_GPa": 4}, "notes_on_the_results": {"notes": ["Elastic constants in GPa (atoms relaxed under strains of about 2%): C₁₁ = 4.2, C₁₂ = 3.5, C₄₄ = 2.9.", "A polycrystal, by Hill's mean: bulk modulus 3.7 GPa, shear modulus 1.3 GPa, Young's modulus 3.6 GPa, Poisson's ratio 0.34. The crystal is so anisotropic that the mean is only a rough guide, since Reuss's and Voigt's bounds put the shear modulus between 0.8 and 1.9 GPa."]}, "run_times": {"this_calculation": ["Our DFT code, PBEsol relaxation in a fixed cell for the elastic constants, 2 runs (1 atom, 18×18×18 k-mesh, 1 step): 5 s each on 4 vCPUs (AMD EPYC)."]}}